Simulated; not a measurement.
{"step": "CH3CHCH* → CH2CHCH* + H*", "face": "NiAl(100)", "about": "Part of a network of reactions for the thermal atomic layer deposition of NiAl on itself. The slab was cut from the crystal at rev-vdW-DF2's lattice (a = 2.881 Å), and is 8.6 Å thick, with its lowest 57% of atoms held and Al outermost. In rev-vdW-DF2 its surface energy is 26% above that of the lowest face that was tried, (110), at chemical potentials midway between those of the film's equilibria with its two neighbouring solids. In rev-vdW-DF2's tests of this slab with Cl, CO and an adatom, a finer k-mesh than the energies' moved an energy of adsorption by up to 0.02 eV (1.4%), a wider cell (where the site was the same) by 0.007 eV (0.4%), and more held layers by 0.03 eV (1.9%), where the percentages are of those energies' mean size.", "method": "Plane-wave PAW DFT in our DFT code. rev-vdW-DF2 made the structures and vibrations, from starts that learned potentials proposed, and r²SCAN+rVV10, optB88-vdW and RPBE are single points on those structures. optB88-vdW is close kin to rev-vdW-DF2, so their agreement shows little, and RPBE has no dispersion, so it binds large fragments too weakly. A star marks what is adsorbed. Each fragment is alone in its cell on a clean face, where a film that grows is crowded and rough. Energies are electronic, with no zero-point energy unless they say so. The slab is Al48Ni36, with its lowest 48 atoms held, in a cell of 1.00 nm² by 25 Å, with a dipole correction. Its k-mesh is 2×2 shifted for structures and 3×3 shifted for energies, which are extrapolated from a Gaussian smearing of 0.2 eV. Each energy had a search for lower electronic states. rev-vdW-DF2's also tested for a magnet, and the other methods have spin only where it found one. Wavenumbers are with the slab held still, so by the reduced mass the stretch of a bond to one of its atoms is too low, by up to about half where that atom is much the lighter. Reactants and products are each at their lowest found, and apart, from runs that aren't among those timed here. Atoms count as bonded within 1.22 times the sum of their covalent radii plus 0.1 Å, and hollows of different stacking aren't told apart.", "search": "The learned potential PET-MAD began 18 scans and 40 guesses with the bonds half made, and refined the lowest, which it also tried at 24 other places. Another learned potential climbed from 32 copies of the lowest tops. DFT tried 3 of the lowest paths, and a lower one may exist. Moves between sites and conformers are taken to be faster than the step. One calculator jumped between all these structures, which is the likely cause of any warning on its trajectory's energy.", "known_errors": ["Against 15 barriers of small molecules on Ru, Rh, Ir and NiAl, derived from measurements (three are those of functionals that match molecular beams, one of them RPBE), the mean absolute error was 0.41 eV (46% of the mean size) in rev-vdW-DF2, 0.50 (55%) in r²SCAN+rVV10, 0.35 (39%) in optB88-vdW and 0.16 (18%) in RPBE. On average rev-vdW-DF2 put the 7 from the gas 0.56 eV (77%) too low, the 5 splittings on the surface 0.29 eV (31%) too low and the 3 recombinations 0.28 eV (22%) too high. In rev-vdW-DF2, 29 differences between them of over 0.2 eV (0.87 on average) were 58% off, and 86% had the right sign. So rev-vdW-DF2 missed our pass mark (0.2 eV and 25%, with differences under 50% off and 85% right in sign). RPBE met it. Trends between faces are barely tested. No measured case had a halogen, a precursor or a large ligand, or was on Mo or a silicide.", "A random 162 steps were searched again on PET-MAD alone, about three times as hard and from another seed. In rev-vdW-DF2 its top was over 0.1 eV lower (about 14% of a typical barrier) in 24, and that much higher in 11. Only 10 of the lower ones were converged saddles that lead to the products, and those were at most 0.5 eV lower.", "As a test of the program alone, VASP made r²SCAN+rVV10 single points on the same structures for 1099 steps of smaller fragments without spin. Its barriers differed from our DFT code's by a mean 0.004 eV (0.6% of their mean size), and by at most 0.03."], "outcome": "The top is a saddle that was converged on DFT's forces, with a negative curvature along its mode. DFT relaxations from its two sides gave the structures before and after it. Those could stop at 0.05 eV/Å, so either may be a shelf and no true minimum.", "top_above_the_reactants_eV": {"rev-vdW-DF2": 0.98, "r²SCAN+rVV10": 1.03, "optB88-vdW": 1.02, "RPBE": 1.08, "range": "0.10 eV, 10% of their mean size (0.05 eV without RPBE)"}, "reaction_energy_eV": {"rev-vdW-DF2": -0.44, "r²SCAN+rVV10": -0.41, "optB88-vdW": -0.5, "RPBE": -0.34, "range": "0.16 eV, 38% of their mean size (0.09 eV without RPBE)", "signs": "agree"}, "rates": {"about": "By transition-state theory, at kT/h over the highest in free energy of the top and the two sides, with no tunnelling, diffusion or count of equivalent paths. Where two fragments meet, a constant is per site, and is to be multiplied by both coverages. The adsorbate's atoms vibrate harmonically on a rigid slab, with imaginary modes and those under 50 cm⁻¹ raised to that, which understates the entropy of what is loosely bound.", "°C": [200, 300, 400], "forward": {"rev-vdW-DF2_zero_point_change_to_the_top_eV": -0.18, "rev-vdW-DF2_prefactor_over_the_top_at_300_°C_per_s": "3.6e+12", "log10_rate_constant_per_s": {"rev-vdW-DF2": [4.0, 5.6, 6.7], "r²SCAN+rVV10": [3.5, 5.1, 6.3], "optB88-vdW": [3.5, 5.1, 6.3], "RPBE": [2.9, 4.6, 5.9], "range": [1.1, 1.0, 0.8], "range_without_RPBE": [0.5, 0.5, 0.4]}}, "backward": {"rev-vdW-DF2_zero_point_change_to_the_top_eV": -0.05, "rev-vdW-DF2_prefactor_over_the_top_at_300_°C_per_s": "9.7e+12", "log10_rate_constant_per_s": {"rev-vdW-DF2": [-1.6, 1.0, 2.8], "r²SCAN+rVV10": [-1.9, 0.8, 2.6], "optB88-vdW": [-2.8, 0.0, 2.0], "RPBE": [-1.6, 0.9, 2.8], "range": [1.2, 1.0, 0.8], "range_without_RPBE": [1.2, 1.0, 0.8]}}}, "in_rev-vdW-DF2": {"apart": {"CH3CHCH*": "C to 2 Al; C to 1 Al", "CH2CHCH*": "C to 2 Al; C to 1 Al (×2)", "H*": "H to 1 Al"}, "along_the_path": {"before": {"eV_against_the_top_on_the_structures_mesh": -1.0, "parting_C5–H6_Å": 1.12, "bonded": "C to 2 Al; C to 1 Al"}, "top": {"eV_against_the_top_on_the_structures_mesh": 0.0, "parting_C5–H6_Å": 1.67, "bonded": "C to 2 Al; C to 1 Al (×2); H to 2 Al"}, "after": {"eV_against_the_top_on_the_structures_mesh": -1.23, "parting_C5–H6_Å": 3.25, "bonded": "C to 2 Al; C to 1 Al (×2); H to 1 Al"}}, "at_the_top": {"bonds_to_the_slab_Å": {"C1–Al(s)": [2.01, 2.05], "C3–Al(s)": [2.13], "C5–Al(s)": [2.23], "H6–Al(s)": [1.81, 1.97]}, "own_bonds_Å": {"C1–H2": 1.11, "C1–C3": 1.54, "C3–H4": 1.11, "C3–C5": 1.5, "C5–H7": 1.1, "C5–H8": 1.1}, "bader_charge_e": -2.65, "bader_charges_e": {"C1": -1.29, "H2": -0.0, "C3": -0.53, "H4": 0.01, "C5": -0.38, "H6": -0.5, "H7": 0.03, "H8": 0.02}, "work_function_eV": {"clean": 4.22, "with_it": 4.06}, "largest_move_of_a_slab_atom_Å": 0.23, "wavenumbers_cm-1": "1099i 176 211 298 323 407 475 534 598 710 762 783 895 956 1017 1034 1085 1198 1309 1390 2875 2906 2929 3007", "structure_Å": "C1 0.00 0.00 1.49; H2 0.45 -0.40 2.42; C3 -1.11 1.02 1.79; H4 -0.80 1.74 2.58; C5 -2.44 0.41 2.14; H6 -3.82 0.83 1.29; H7 -3.03 1.00 2.87; H8 -2.42 -0.64 2.46; Al(s) 1.23 0.71 0.08; Al(s) -0.37 -1.47 0.12; Al(s) -1.22 2.28 0.07; Al(s) -2.87 0.00 0.00; Al(s) -5.16 1.53 0.03"}}, "run_times": ["a search for a fragment's poses with the learned potential PET-MAD (92 atoms): 332 s on 16 vCPUs (AMD EPYC).", "a search for a step's saddles with the learned potential PET-MAD (92 atoms): 449 s on 16 vCPUs (Intel Xeon).", "rev-vdW-DF2 search for a saddle and its ends in our DFT code, with the learned potential PET-MAD choosing the steps (92 atoms): 1,401 s on 16 vCPUs (Intel Xeon).", "rev-vdW-DF2 relaxation of a slab in our DFT code (84 atoms): 53 s on 16 vCPUs (Intel Xeon).", "rev-vdW-DF2 single point on a slab in our DFT code, with a search for lower electronic states, 3 runs (84 to 92 atoms): 25 to 516 s each on 16 vCPUs (AMD EPYC, Intel Xeon).", "r²SCAN+rVV10 single point on a slab in our DFT code, with a search for lower electronic states, 2 runs (84 to 92 atoms): 156 to 214 s each on 16 vCPUs (AMD EPYC, Intel Xeon).", "optB88-vdW single point on a slab in our DFT code, with a search for lower electronic states, 2 runs (84 to 92 atoms): 37 to 56 s each on 16 vCPUs (AMD EPYC).", "RPBE single point on a slab in our DFT code, with a search for lower electronic states, 2 runs (84 to 92 atoms): 58 to 72 s each on 16 vCPUs (Intel Xeon).", "searches for saddles and their ends with a learned potential, and not DFT (92 atoms): 18 s on one shared H100.", "rev-vdW-DF2 force constants of an adsorbate by finite differences in our DFT code, 2 runs (92 atoms): 456 to 1,543 s each on 16 vCPUs (Intel Xeon)."]}